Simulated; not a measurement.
{"material": "amorphous SiO₂/largely crystalline HfO₂ with an oxide layer of 50% Ta and 50% V", "family": "dipole layers between amorphous silica and largely crystalline hafnia", "design": {"dopant": "Ta", "codopant": "V", "share": 50}, "added_cations_1e14_per_cm2": {"Ta": 3.63, "V": 3.63}, "method": "Learned potentials made this structure. NEP89 quenched the two films, and PET-MAD relaxed them, and then, with every mass set to 25 u, melted the middle of the stack at 5000 K, held it at 3200 K for 4.5 ps, cooled it to 1400 K in 9 ps and then to 100 K, and relaxed it. r²SCAN at 500 eV (PAW, Γ point, dipole correction) then relaxed it for up to 12 steps, towards 0.12 eV/Å. Atoms tagged 0 stayed where the potentials put them, and those tagged 2 moved as one body. The undoped stacks' and crystalline oxides' values were calculated beforehand in the DFT code, with the same PAW files. A threshold shift is the vacuum step of a blank, which is the same stack with a layer of HfO₂, less this stack's.", "check_against_measurements": "This method missed its check: for six elements, differences between mean shifts were 0.32 V off, where 0.25 was allowed and predicting no change gives 0.44. That supports a large change's direction, and not its size. The other quantities are unchecked. No measured shift was compared for V.", "limits": "There is no silicon channel, gate metal or fixed charge, and the layer was put at the interface by hand. The potentials have no explicit long-range electrostatics. PET-MAD's energies favour large dipoles more than r²SCAN's do, so it probably exaggerates differences between layers. The slab's free faces can set its gap. The melt's height is fixed by an assumed volume for each oxide, which the added thickness mostly repeats.", "note": "This is one small glass. Its step scatters from glass to glass by 0.6 to 1.2 V, depending on the layer, so only the mean of many is a prediction. A state's shares are as the DFT code divides it among the atoms, and another division would give other shares.", "zero_of_the_shifts": "The blank only adds HfO₂ to HfO₂, which should shift nothing, yet its vacuum step lies 0.26 ± 0.05 V from that of the stack with no layer, for an unknown cause. So the zero of these shifts is unsure by about that much, and those from the blank were mostly more negative than the measured ones.", "threshold_shift_of_all_cells_V": {"mean": -0.324, "standard_error": 0.056, "cells": 124, "mean_from_the_stack_with_no_layer": -0.07}, "r2SCAN": {"vacuum_step_hafnia_less_silica_eV": 0.202, "slab_gap_eV": 1.391, "highest_filled_state_shares": {"Si": 0.0, "O": 0.96, "Hf": 0.04, "Ta": 0.0, "V": 0.0}, "lowest_empty_state_shares": {"Si": 0.0, "O": 0.29, "Hf": 0.01, "Ta": 0.01, "V": 0.68}, "threshold_shift_V": -1.053, "largest_force_left_eV_per_angstrom": 0.117, "dopants": {"Ta": {"effective_coordination_number": 4.45, "oxygen_bond_angstrom": 1.898, "share_of_its_oxygens_on_Si": 0.11, "share_of_its_oxygens_on_Hf": 0.58}, "V": {"effective_coordination_number": 3.85, "oxygen_bond_angstrom": 1.724, "share_of_its_oxygens_on_Si": 0.12, "share_of_its_oxygens_on_Hf": 0.53}}, "Si_O_Si_bridges": 46, "oxygens_on_one_Si": 4, "O_O_bonds": 0}, "structure_from_the_learned_potentials": {"cell_angstrom": [10.5, 10.5, 30.0], "elements": "Si O Si O O O O O O Si O O O O Si Si O Si O Si O O O O Si O Si Si O O Si O O Si Si Si O O O Si O Si O O O Si Si Si Si O O O O O O O O O O O Si Si O O Si O O Si O O O O O O O Hf Hf O O Hf O O O Hf O O Hf O Hf O O Hf O Hf O O Hf Hf O O Hf O O Hf O O O O Hf Hf Hf O O O O O Hf O Hf O O O O O O O O Hf Hf O O O Hf Hf Hf O O O O O O Hf Hf O Ta O O O O Ta V V O O O Ta O O O O V O O O O Ta O O O O V O", "tags": "0001010000110101000111100111100111110110010100100001100100011101111000111121211111212121212121111122121121212222111221222221121112212212122212221111111111111111111111111111", "positions_angstrom": [[9.522, 5.212, 6.51], [1.116, 10.161, 7.721], [8.882, 2.516, 6.504], [2.362, 9.079, 11.632], [2.77, 6.05, 5.678], [8.509, 2.87, 12.558], [8.828, 3.955, 5.727], [6.67, 3.954, 9.076], [2.35, 8.626, 5.796], [1.227, 9.735, 6.131], [0.239, 7.646, 12.465], [2.101, 6.037, 15.509], [7.623, 1.512, 6.236], [4.359, 8.419, 10.063], [9.323, 7.994, 6.45], [3.39, 4.512, 9.217], [2.025, 3.406, 5.416], [4.542, 7.228, 8.961], [2.175, 1.933, 7.466], [4.396, 1.724, 11.817], [8.909, 1.093, 10.742], [0.976, 1.855, 9.754], [2.894, 2.304, 11.553], [5.944, 7.46, 8.142], [6.15, 8.318, 6.762], [4.386, 0.143, 11.546], [9.315, 6.982, 12.05], [10.208, 7.879, 9.52], [2.857, 0.118, 9.446], [8.635, 5.38, 7.878], [1.447, 2.0, 6.009], [7.347, 9.51, 10.673], [9.231, 5.442, 12.573], [7.337, 9.281, 12.294], [9.397, 4.013, 11.813], [1.59, 2.945, 10.822], [1.71, 0.561, 5.288], [5.725, 2.26, 11.013], [5.948, 9.0, 13.051], [3.375, 7.465, 6.246], [9.518, 6.581, 5.668], [8.92, 1.301, 12.377], [7.717, 8.217, 6.342], [4.312, 5.782, 9.64], [3.365, 7.484, 7.872], [2.111, 4.739, 6.392], [1.617, 7.652, 11.617], [8.258, 4.146, 8.853], [6.875, 0.624, 7.403], [3.033, 4.495, 7.687], [9.944, 7.774, 7.956], [7.939, 0.151, 12.955], [0.423, 3.439, 11.826], [5.924, 9.937, 6.855], [8.842, 2.826, 8.101], [9.91, 9.432, 9.898], [4.935, 7.755, 5.791], [0.576, 4.932, 6.89], [10.242, 9.147, 5.762], [1.197, 7.425, 10.038], [8.531, 10.282, 9.835], [5.718, 2.706, 9.447], [5.98, 1.523, 8.395], [9.187, 6.987, 10.422], [3.481, 9.679, 10.609], [8.955, 4.233, 10.287], [8.191, 7.945, 12.656], [1.67, 0.915, 8.618], [10.326, 1.927, 6.132], [8.086, 10.448, 8.248], [4.2, 3.143, 9.31], [9.457, 4.74, 17.433], [1.523, 8.094, 17.228], [9.427, 2.346, 15.726], [1.394, 4.66, 24.707], [10.236, 2.001, 20.516], [8.399, 6.105, 23.177], [8.279, 1.131, 21.066], [4.797, 0.228, 21.012], [8.8, 7.75, 19.67], [4.168, 5.905, 20.856], [2.835, 2.209, 19.665], [6.642, 2.269, 22.701], [10.232, 5.171, 20.596], [1.387, 2.217, 24.645], [4.062, 3.918, 18.547], [3.143, 3.512, 24.284], [1.529, 6.146, 21.094], [6.644, 3.519, 24.288], [1.265, 0.717, 21.016], [4.897, 9.911, 24.704], [3.015, 0.212, 20.002], [10.141, 7.512, 22.686], [2.696, 2.499, 17.657], [1.597, 0.523, 18.199], [8.14, 8.967, 20.978], [5.9, 0.436, 17.491], [0.899, 5.976, 17.276], [6.647, 10.239, 22.891], [8.4, 9.917, 24.702], [6.751, 10.25, 20.542], [3.147, 4.983, 22.892], [4.907, 7.754, 19.439], [3.373, 3.91, 20.617], [10.144, 10.238, 22.88], [6.766, 2.212, 16.912], [3.142, 2.262, 22.696], [10.362, 6.478, 19.067], [4.897, 0.854, 23.182], [10.147, 8.766, 24.27], [1.395, 0.851, 23.169], [10.136, 2.266, 22.69], [5.452, 6.137, 17.299], [1.004, 3.584, 20.592], [8.566, 6.228, 21.01], [8.395, 2.224, 24.653], [4.897, 6.102, 23.18], [2.554, 6.285, 18.78], [3.148, 8.764, 24.274], [6.657, 7.517, 22.695], [3.151, 7.511, 22.691], [3.149, 10.235, 22.883], [4.891, 4.663, 24.712], [7.594, 7.098, 18.201], [5.15, 3.425, 21.027], [1.396, 7.469, 24.639], [2.598, 8.716, 20.055], [8.183, 6.269, 16.439], [6.991, 2.909, 20.54], [8.407, 7.473, 24.652], [6.646, 4.99, 22.898], [10.34, 10.244, 15.797], [8.395, 0.858, 23.175], [1.396, 6.097, 23.173], [5.645, 4.124, 17.349], [4.89, 2.22, 24.657], [8.904, 3.623, 20.722], [4.902, 7.47, 24.65], [8.396, 4.668, 24.709], [10.146, 4.984, 22.888], [4.163, 3.022, 16.113], [6.652, 8.767, 24.28], [10.142, 3.513, 24.28], [1.398, 9.911, 24.694], [3.221, 6.132, 14.124], [7.326, 4.505, 16.092], [4.857, 5.002, 14.32], [7.1, 3.949, 18.734], [4.077, 7.727, 14.524], [5.696, 8.751, 14.941], [4.108, 3.426, 14.407], [5.739, 7.691, 18.068], [9.804, 9.247, 18.678], [4.99, 8.745, 16.9], [2.074, 4.333, 10.122], [0.606, 9.616, 17.46], [1.588, 1.755, 15.59], [9.454, 2.098, 18.576], [4.081, 0.718, 18.053], [6.036, 10.486, 15.469], [0.099, 1.298, 15.042], [2.542, 6.536, 12.381], [9.979, 6.796, 16.067], [7.105, 7.664, 15.379], [2.649, 3.96, 13.908], [8.521, 3.115, 17.304], [6.526, 1.389, 19.325], [1.512, 4.015, 17.459], [6.716, 9.444, 18.642], [4.706, 2.15, 13.37], [2.924, 6.995, 20.224], [10.304, 1.138, 13.282]]}, "structure_after_r2SCAN": {"cell_angstrom": [10.5, 10.5, 30.0], "elements": "Si O Si O O O O O O Si O O O O Si Si O Si O Si O O O O Si O Si Si O O Si O O Si Si Si O O O Si O Si O O O Si Si Si Si O O O O O O O O O O O Si Si O O Si O O Si O O O O O O O Hf Hf O O Hf O O O Hf O O Hf O Hf O O Hf O Hf O O Hf Hf O O Hf O O Hf O O O O Hf Hf Hf O O O O O Hf O Hf O O O O O O O O Hf Hf O O O Hf Hf Hf O O O O O O Hf Hf O Ta O O O O Ta V V O O O Ta O O O O V O O O O Ta O O O O V O", "tags": "0001010000110101000111100111100111110110010100100001100100011101111000111121211111212121212121111122121121212222111221222221121112212212122212221111111111111111111111111111", "positions_angstrom": [[9.522, 5.212, 6.51], [1.116, 10.161, 7.721], [8.882, 2.516, 6.504], [2.36, 9.012, 11.621], [2.77, 6.05, 5.678], [8.419, 2.891, 12.517], [8.828, 3.955, 5.727], [6.67, 3.954, 9.076], [2.35, 8.626, 5.796], [1.227, 9.735, 6.131], [0.189, 7.679, 12.438], [1.775, 5.909, 15.418], [7.623, 1.512, 6.236], [4.364, 8.422, 10.047], [9.323, 7.994, 6.45], [3.378, 4.507, 9.22], [2.025, 3.406, 5.416], [4.542, 7.228, 8.961], [2.175, 1.933, 7.466], [4.361, 1.705, 11.803], [8.785, 1.094, 10.712], [0.94, 1.846, 9.732], [2.859, 2.271, 11.507], [5.944, 7.46, 8.142], [6.15, 8.318, 6.762], [4.366, 0.125, 11.536], [9.261, 7.005, 12.058], [10.156, 7.88, 9.529], [2.84, 0.107, 9.454], [8.635, 5.38, 7.878], [1.447, 2.0, 6.009], [7.284, 9.455, 10.634], [9.202, 5.453, 12.556], [7.202, 9.25, 12.266], [9.362, 4.015, 11.812], [1.548, 2.932, 10.811], [1.71, 0.561, 5.288], [5.691, 2.256, 11.008], [5.81, 8.845, 12.944], [3.375, 7.465, 6.246], [9.518, 6.581, 5.668], [8.734, 1.299, 12.343], [7.717, 8.217, 6.342], [4.303, 5.781, 9.636], [3.365, 7.484, 7.872], [2.111, 4.739, 6.392], [1.564, 7.611, 11.588], [8.258, 4.146, 8.853], [6.875, 0.624, 7.403], [3.033, 4.495, 7.687], [9.944, 7.774, 7.956], [7.682, 0.19, 12.885], [0.378, 3.412, 11.815], [5.924, 9.937, 6.855], [8.842, 2.826, 8.101], [9.868, 9.435, 9.91], [4.935, 7.755, 5.791], [0.576, 4.932, 6.89], [10.242, 9.147, 5.762], [1.144, 7.413, 10.01], [8.472, 10.254, 9.839], [5.713, 2.706, 9.447], [5.98, 1.523, 8.395], [9.125, 7.0, 10.424], [3.463, 9.653, 10.611], [8.964, 4.246, 10.274], [8.157, 7.99, 12.663], [1.67, 0.915, 8.618], [10.326, 1.927, 6.132], [8.086, 10.448, 8.248], [4.198, 3.143, 9.292], [9.019, 4.52, 17.419], [1.114, 7.904, 17.124], [9.091, 2.183, 15.636], [0.954, 4.395, 24.576], [9.777, 1.727, 20.397], [7.959, 5.84, 23.046], [7.831, 0.874, 20.934], [4.353, -0.03, 20.888], [8.412, 7.517, 19.598], [3.775, 5.695, 20.744], [2.474, 1.975, 19.602], [6.202, 2.004, 22.57], [9.8, 4.897, 20.465], [0.947, 1.952, 24.513], [3.631, 3.715, 18.464], [2.702, 3.247, 24.152], [1.134, 5.817, 20.959], [6.204, 3.254, 24.157], [0.822, 0.465, 20.897], [4.457, 9.646, 24.573], [2.556, -0.026, 19.91], [9.7, 7.247, 22.555], [2.294, 2.296, 17.596], [1.162, 0.322, 18.15], [7.7, 8.728, 20.869], [5.48, 0.247, 17.394], [0.512, 5.774, 17.191], [6.207, 9.974, 22.759], [7.96, 9.652, 24.57], [6.306, 10.004, 20.432], [2.707, 4.718, 22.761], [4.434, 7.597, 19.311], [2.932, 3.688, 20.576], [9.703, 9.973, 22.749], [6.345, 2.019, 16.815], [2.702, 1.997, 22.565], [9.981, 6.262, 18.969], [4.457, 0.589, 23.05], [9.707, 8.501, 24.139], [0.954, 0.586, 23.038], [9.695, 2.001, 22.559], [5.065, 5.944, 17.237], [0.546, 3.292, 20.414], [8.146, 5.962, 20.878], [7.955, 1.959, 24.522], [4.457, 5.837, 23.049], [2.161, 6.092, 18.659], [2.708, 8.5, 24.143], [6.217, 7.252, 22.564], [2.71, 7.246, 22.56], [2.709, 9.97, 22.752], [4.451, 4.398, 24.581], [7.191, 6.918, 18.124], [4.721, 3.239, 20.945], [0.956, 7.204, 24.508], [2.117, 8.477, 19.973], [7.798, 6.04, 16.397], [6.55, 2.673, 20.454], [7.966, 7.208, 24.521], [6.206, 4.725, 22.767], [9.959, 10.07, 15.694], [7.954, 0.593, 23.044], [0.956, 5.832, 23.042], [5.232, 3.94, 17.314], [4.45, 1.955, 24.526], [8.463, 3.362, 20.623], [4.462, 7.205, 24.519], [7.956, 4.402, 24.577], [9.705, 4.719, 22.756], [3.78, 2.821, 16.043], [6.212, 8.502, 24.149], [9.702, 3.248, 24.148], [0.958, 9.646, 24.563], [2.935, 5.991, 14.079], [6.924, 4.292, 16.018], [4.569, 4.895, 14.409], [6.676, 3.731, 18.661], [3.767, 7.623, 14.378], [5.415, 8.571, 14.826], [3.863, 3.307, 14.389], [5.327, 7.524, 17.969], [9.371, 9.024, 18.553], [4.612, 8.54, 16.748], [2.056, 4.312, 10.11], [0.192, 9.416, 17.372], [1.265, 1.564, 15.556], [8.993, 1.823, 18.45], [3.647, 0.516, 17.879], [5.767, 10.287, 15.375], [-0.222, 1.131, 15.0], [2.391, 6.393, 12.274], [9.593, 6.52, 15.95], [6.773, 7.439, 15.284], [2.427, 3.826, 13.798], [8.092, 2.896, 17.21], [6.053, 1.168, 19.23], [1.121, 3.829, 17.326], [6.278, 9.236, 18.523], [4.631, 2.115, 13.359], [2.51, 6.767, 20.124], [10.103, 1.041, 13.22]]}, "run_times": ["melt and quench of 2 cells with the learned potential PET-MAD, 64 runs (172 atoms): 1,992 to 7,139 s each on 4 vCPUs (AMD EPYC, Intel Xeon).", "r²SCAN relaxation, 128 runs (172 atoms): 123 to 1,000 s each on 16 vCPUs (AMD EPYC, Intel Xeon).", "HSE06 single point, 4 runs (172 atoms): 624 to 1,039 s each on 16 vCPUs (AMD EPYC, Intel Xeon)."]}